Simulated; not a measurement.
{"formula": "Ca3Pa2PuP6", "space_group": "C2/m", "property": "Bader charges", "method": {"name": "r²SCAN, with Bader's analysis of the density", "program": "our DFT code", "known_error": "In our tests on over 100 crystals, our DFT code's and VASP's mean charges of an element differed by 0.01 e in the median, and by about 0.3 e at most, in perchlorates, where our DFT code's match a calculation with all the electrons."}, "notes": ["A Bader charge is not an oxidation state: in a salt it's usually smaller, and in an alloy it also counts how the atoms share the space.", "Our own script averages the atoms' charges, and gives any maximum of the density on a bond between two like atoms of a non-metal or metalloid to those atoms.", "Electrons between the atoms, as in an electride, count as an atom's unless the density has a maximum there.", "The values leave out spin–orbit coupling.", "The remaining notes are on the crystal's structure and ground state.", "Few compounds of Pa have been made, so a missing competing phase is likelier than usual.", "A partly filled 5f shell has several states in r²SCAN, and a calculation can end in one that is up to 0.1 eV per atom above the lowest, with another gap and another ranking of the magnetic orders. In our tests, r²SCAN's volumes for metals with moments on plutonium ran from 6% too small to 10% too large.", "The ground state's moments on plutonium are the spins alone, without the orbital moments that spin–orbit coupling brings. The real moments on plutonium, and their order, may be quite different, and in many such metals they vanish.", "DFT can miss strong correlation in the 5f bands of protactinium and plutonium, so the real states at the Fermi level may be quite different.", "r²SCAN can give a metal moments that are too large, or that the real one lacks, and can choose the wrong order."], "values": {"mean_charges_e": {"Ca": 1.44, "Pa": 1.99, "Pu": 1.58, "P": -1.65}, "mean_basin_volumes_Å3": {"Ca": 13.9, "Pa": 20.5, "Pu": 21.1, "P": 30.7}}, "structure": {"cell": {"a": 7.075, "b": 12.26, "c": 7.051, "beta": 109.58}, "sites": [["Ca", "2a", 0, 0, 0], ["Ca", "4g", 0, 0.3353, 0], ["Pa", "4h", 0, 0.167, 0.5], ["Pu", "2d", 0, 0.5, 0.5], ["P", "4i", 0.2337, 0, 0.7317], ["P", "8j", 0.2484, 0.3284, 0.7307]], "relaxed_in": "r²SCAN", "starting_structure": "a calculated one from the Alexandria database"}, "ground_state": {"method": "r²SCAN", "program": "our DFT code", "energy_above_hull_meV_per_atom": 18, "magnetic_order": "ferromagnetic"}, "run_times": {"this_property": ["Our DFT code, r²SCAN single point with Bader charges (12 atoms, 288 k-points, spin-polarised): 3.5 min on 16 vCPUs (Intel Xeon)."]}}